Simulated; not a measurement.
{"formula": "C4H4MnN8O2", "space_group": "P2_1/c", "property": "band gap and magnetic moments under pressure", "method": {"name": "r²SCAN+rVV10, from cells of slightly less and more volume with the shape and atoms relaxed, at 0 K", "program": "dft", "known_error": "In our tests of r²SCAN on nine mostly stiff crystals without moments, the gap's dE/d ln V was on average 1.0 eV from the measured one and its dE/dP 7 meV per GPa, though a soft crystal's error per GPa can be many times that, and those tests say nothing of a magnet's slopes."}, "notes": ["The remaining notes are on the crystal's structure and ground state.", "r²SCAN makes azides too stable beside N₂. So an azide can seem stable though the real one would release energy by giving off N₂.", "Without a U, the gap in r²SCAN+rVV10 of a compound with moments on an open d shell can be several times too narrow.", "r²SCAN+rVV10 can choose the wrong magnetic order, or give one to a crystal that really has none."], "caution": "Some of these results are doubtful; see the notes after them.", "values": {"gap_slope_with_pressure_meV_per_GPa": 29.0, "gap_slope_with_log_volume_eV": -0.65, "least_direct_gap_slope_with_log_volume_eV": -0.77, "log_moment_slope_with_log_volume": 0.06, "hydrostatic_bulk_modulus_GPa": 22.4}, "structure": {"cell": {"a": 6.268, "b": 9.947, "c": 6.425, "beta": 99.32}, "sites": [["Mn", "2a", 0, 0, 0], ["C", "4e", 0.372, 0.1101, 0.495], ["C", "4e", 0.4761, 0.0618, 0.6832], ["O", "4e", 0.2935, 0.0936, 0.1333], ["N", "4e", 0.0165, 0.6409, 0.7519], ["N", "4e", 0.097, 0.7463, 0.7926], ["N", "4e", 0.1748, 0.6482, 0.3376], ["N", "4e", 0.3961, 0.0484, 0.3125], ["H", "4e", 0.2685, 0.1973, 0.4837], ["H", "4e", 0.4606, 0.1047, 0.8346]], "relaxed_in": "r²SCAN+rVV10", "starting_structure": "a measured one from the Crystallography Open Database"}, "ground_state": {"method": "r²SCAN+rVV10", "program": "dft", "energy_above_hull_meV_per_atom": 520, "band_gap_eV": 1.1, "magnetic_order": "antiferromagnetic"}, "notes_on_the_results": {"notes": ["With 2% less and more volume (steps of 0.02 in ln V), and the shape and atoms relaxed, in the same magnetic order, the pressure changes by +0.46 and −0.43 GPa, which is a bulk modulus of 22.4 GPa. Each 1% of volume changes a by 0.63%, b by −0.07% and c by 0.61%, and the angles too.", "The r²SCAN+rVV10 gap changes by +15 meV when squeezed and by −10 meV when stretched, so dE/d ln V is −0.65 eV and dE/dP is 29.0 meV per GPa.", "The least direct gap changes by +19 meV when squeezed and by −12 meV when stretched, so its dE/d ln V is −0.77 eV and its dE/dP is 34.6 meV per GPa. The two sides differ, so that slope is rough.", "The integral of the spin density's size, which is 0.27 μB per atom, changes by −0.12% when squeezed and by +0.11% when stretched, so d ln m/d ln V is 0.06.", "A slope of under 1 eV in the volume is within the method's error, so even its sign is unsure."]}, "run_times": {"this_property": ["r²SCAN+rVV10 relaxation in a fixed cell, 9 runs (76 atoms, 60 k-points, spin-polarised): from 49 s (1 step) to 3.0 min (8 steps) on 16 vCPUs (AMD EPYC), summing to 20 min.", "r²SCAN+rVV10 single point with band energies, 3 runs (76 atoms, 60 k-points, spin-polarised): from 72 s (bands at 38 k-points) to 87 s (bands at 39 k-points) on 16 vCPUs (AMD EPYC), summing to 4.1 min.", "Together these used 6.3 vCPU-hours."]}}